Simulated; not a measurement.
{"formula": "Y2Co2In", "space_group": "Cmmm", "property": "surface energy and work function", "of": {"face": "(1 1 0)", "termination": "Y, with Co at 0.57 Å beneath it as cut"}, "method": {"name": "r²SCAN on a slab", "program": "dft", "known_error": "In our r²SCAN tests on four faces of Fe and Ni, work functions were 0.25 to 1.0 eV too low, and Fe's mean surface energy matched measurement; other magnets' are untested."}, "notes": ["The slab was started in the crystal's magnetic order, and no other was tried at the face.", "The surface stress is rough: in our test on one face of a metal, it went from 0.8 to 1.9 N/m with the mesh and the thickness.", "The moments are sizes, for each element's outermost atoms, however deep those lie. Each is within a sphere whose radius is about 0.4 of its atom's shortest bond, so a change in that bond at the face changes the value by that alone.", "The cut breaks 13.9 Y–Co (2.93 Å), 13.9 Y–In (3.34 Å), 7.0 Y–Y (3.70 to 3.80 Å) and 3.5 Co–Co (2.22 Å) bonds per nm², for the two new faces together.", "The slab is bare and stoichiometric. A learned potential (PET-OMat) chose its cut and starting positions, from which r²SCAN relaxed it. A reconstruction may have been missed, and no other thickness was tried.", "The remaining notes are on the crystal's structure and ground state.", "r²SCAN puts the magnetic metals Cr, Fe and Co too low in energy beside many of their compounds, so one that has been made can seem unstable, most of all where that element is among its competing phases.", "r²SCAN can give a metal moments that are too large, or that the real one lacks, and can choose the wrong order."], "values": {"surface_energy_J_per_m2": 1.41, "work_function_eV": 3.01, "tensile_surface_stress_averaged_over_directions_N_per_m": 1.0, "outer_atoms_move_out_from_slab_middle_A": {"Y": -0.2}, "moment_within_spheres_of_topmost_atoms_μB": {"Co": 1.73}, "their_moment_within_spheres_in_the_crystal_μB": {"Co": 1.55}}, "structure": {"cell": {"a": 3.805, "b": 13.941, "c": 3.968}, "sites": [["Y", "4i", 0, 0.1363, 0], ["Co", "4j", 0, 0.2909, 0.5], ["In", "2c", 0.5, 0, 0.5]], "relaxed_in": "r²SCAN", "starting_structure": "a calculated one, made by putting other elements into a structure from the Materials Project or the Crystallography Open Database and relaxing it with the learned potential PET-OMat", "slab": {"atoms": 30, "thickness_A": 11.0, "surface_cell": {"a": 7.23, "b": 7.94, "gamma": 90.0}}}, "ground_state": {"method": "r²SCAN", "program": "dft", "energy_above_hull_meV_per_atom": 13, "magnetic_order": "antiferromagnetic"}, "run_times": {"this_property": ["The learned potential PET-OMat, first guess at the structure, which DFT may not use (10 atoms): 9 s on 4 vCPUs (Intel Xeon).", "The learned potential PET-OMat, screening and relaxations of candidate slabs, 3 runs (at most 96 atoms): from 37 s (1 face) to 3.5 min (13 faces) on 16 vCPUs, summing to 5.0 min.", "r²SCAN relaxation in a fixed cell, 5 runs (spin-polarised, cell with vacuum): from 58 s (20 atoms, 50 k-points, 5 steps) to 7.9 min (40 atoms, 30 k-points, 6 steps) on 16 vCPUs, summing to 16 min.", "r²SCAN single point, 10 runs (spin-polarised): from 39 s (20 atoms, 105 k-points, cell with vacuum) to 5.2 min (40 atoms, 60 k-points, cell with vacuum) on 16 vCPUs, summing to 24 min.", "Together these used 12 vCPU-hours.", "These runs were for 5 cuts of its faces together."]}}